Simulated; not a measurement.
{"formula": "Na2SO3", "space_group": "P-3", "property": "relaxed structure and ground state", "method": {"name": "vdW-DF2", "program": "VASP 6.6.1", "in_general": "The crystal is relaxed with density functional theory in VASP, a plane-wave PAW code, using vdW-DF2, a nonlocal van der Waals functional, with spin. DFT starts from a learned potential's guess (PET-MAD or PET-OMat) where that lies near the starting structure, and from the starting structure too where the guess goes far. A few collinear magnetic orders are tried wherever a moment survives, and the relaxation keeps the starting symmetry unless such an order lowers it. All this is at 0 K, for perfectly ordered crystals, without zero-point energy, spin–orbit coupling or a Hubbard U. VASP gives the energies, forces and stresses, and our own optimiser moves the atoms and the cell, with the stress corrected for the finite cutoff."}, "structure": {"cell": {"a": 5.536, "c": 6.179}, "sites": [["Na", "1a", 0, 0, 0], ["Na", "1b", 0, 0, 0.5], ["Na", "2d", "1/3", "2/3", 0.1548], ["S", "2d", "1/3", "2/3", 0.6629], ["O", "6g", 0.1127, 0.3814, 0.766]], "relaxed_in": "vdW-DF2", "starting_structure": "a calculated one from the Materials Project", "before_relaxation": {"space_group": "P-3", "cell": {"a": 5.523, "c": 6.199}, "sites": [["Na", "1a", 0, 0, 0], ["Na", "1b", 0, 0, 0.5], ["Na", "2d", "1/3", "2/3", 0.1659], ["S", "2d", "1/3", "2/3", 0.6649], ["O", "6g", 0.1208, 0.3823, 0.7652]]}}, "values": {"volume_Å3_per_atom": 13.67, "density_g_per_cm3": 2.55, "formation_energy_eV_per_atom": -1.804, "band_gap_eV": 4.83, "least_direct_gap_eV": 5.11, "magnetic_order": "none"}, "notes_on_the_results": {"notes": ["Relaxed Na₂SO₃: space group P-3, 12 atoms in the primitive cell, 13.67 Å³ per atom, 2.55 g/cm³", "Neighbours: Na1 has 6 O at 2.37 Å [NaO₆ octahedron, angles 87 to 93°]. Na2 has 6 O at 2.50 Å [NaO₆ octahedron, angles 81 to 99°]. Na3 has 6 O (3 at 2.40 and 3 at 2.80 Å) and 2 S at 3.04 and 3.14 Å [3 more O at 3.25 Å]. S has 3 O at 1.57 Å and 2 Na at 3.04 and 3.14 Å. O has 1 S at 1.57 Å and 4 Na (3 at 2.37 to 2.50 and 1 at 2.80 Å). The shortest Na–Na distance is 3.09 Å.", "Formation energy: −1.804 eV per atom, from bcc Na (space group Im-3m), orthorhombic S₈ (space group Fddd) and O₂ molecules.", "Magnetism: no moments survive from a start with parallel spins.", "Band gap (vdW-DF2): 4.83 eV, indirect, from A to a point near k = (0.33, 0.33, 0.13). The least direct gap is 5.11 eV, at a point near k = (0.29, 0.29, 0.19). Here k is in the reciprocal axes of the conventional cell."]}, "run_times": {"this_calculation": ["VASP, vdW-DF2 single point, 2 runs (12 atoms): 31 s (36 k-points, spin-polarised, light settings) and 57 s (150 k-points) on 16 vCPUs (AMD EPYC).", "The learned potential PET-OMat, finite-difference Hessian to precondition DFT's relaxation (12 atoms): 11 s on 4 vCPUs (AMD EPYC).", "VASP, vdW-DF2 relaxation (12 atoms, 36 k-points, 4 steps): 95 s on 16 vCPUs (AMD EPYC).", "VASP, vdW-DF2 single point with band energies, 4 runs (12 atoms, 4×4×4 k-mesh): from 40 s (bands at 15 k-points) to 1.7 min (bands at 159 k-points) on 16 vCPUs (AMD EPYC), summing to 3.9 min.", "Together these used 1.9 vCPU-hours."]}}